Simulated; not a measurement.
{"formula": "Rb2Cu2NiF6", "space_group": "C2/m", "property": "altermagnetism and spin splitting", "method": {"name": "r²SCAN+U (U = 2.4 eV on Ni)", "program": "dft", "known_error": "Its classing of a given order agreed with a second analysis for all 137 antiferromagnets in our tests, so it is as sure as the calculated order and structure."}, "notes": ["The remaining notes are on the crystal's structure and ground state.", "In our tests on five chlorides and bromides, the gap in r²SCAN with a U was up to 1.5 eV too narrow. We have tested no fluoride, whose gap may be several eV too narrow.", "r²SCAN+U can choose the wrong magnetic order, or give one to a crystal that really has none."], "structure": {"cell": {"a": 10.168, "b": 6.351, "c": 5.934, "beta": 116.09}, "sites": [["Rb", "4i", 0.2167, 0, 0.6698], ["Cu", "4i", 0.4558, 0, 0.261], ["Ni", "2a", 0, 0, 0], ["F", "4i", 0.2198, 0, 0.1782], ["F", "8j", -0.0037, 0.2158, 0.2474]], "relaxed_in": "r²SCAN+U (U = 2.4 eV on Ni)", "starting_structure": "a calculated one from the Alexandria database"}, "values": {"is_altermagnet": false, "largest_spin_moment_within_a_sphere_μB": 1.74}, "ground_state": {"method": "r²SCAN+U", "program": "dft", "energy_above_hull_meV_per_atom": 179, "magnetic_order": "antiferromagnetic"}, "notes_on_the_results": {"notes": ["In the calculated order, spins are opposed in all of the Ni–Ni pairs at 5.93 Å and in all at 5.99 Å. The real crystal's pattern can be another.", "It isn't an altermagnet, since a translation takes one spin's atoms to the other's, which makes the two spins' bands the same at every k-point. None of the orders that were searched is one."]}}